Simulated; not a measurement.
{"formula": "CoPtGa2", "space_group": "P4/mmm", "property": "orbital make-up of the electronic states", "method": {"name": "r²SCAN, with Löwdin's projections of the states", "program": "our DFT code", "known_error": "In our tests on 61 crystals, our DFT code and VASP agreed within 0.05 eV on a centre and 1 point on a share nine times in ten, but another choice of orbitals often changes a share by 10 to 60% of itself, and typically moves a centre by 0.1 eV, or by 0.3 for an early metal's d and 0.7 for a metal's p."}, "notes": ["Our DFT code projects the states on free atoms' orbitals, made orthogonal by Löwdin's method, and our own script averages over energy, so counts and shares are approximate.", "A shell's centre is the mean energy of the middle 80% of its filled states, over all its element's atoms, and its marks are the means around their 10% and 90% points. Its count includes its share of the bonds, so a formally empty shell has one too.", "Energies are from the Fermi level, and states are counted down to −12 eV, or −17 for Ga 4s and Ga 4p. A shell may have gaps between its marks, so its centre is a mean and needn't be a level. Weight in a distant band can pull a mark far out, and the centre too.", "Densities of states are of both spins, and are converged to about 5%, except beside narrow peaks and in dips. Those at the Fermi level are averaged over about 0.1 eV, so beside a steep edge they take in its tail.", "The rest of the states lies in shells that aren't named, such as most elements' outer s, or in no orbital, as between the atoms. Most metals' empty p shells aren't projected on, so their neighbours' counts and shares take in part of that weight.", "These states are calculated without spin–orbit coupling, which would split Pt 5d.", "The remaining notes are on the crystal's structure and ground state.", "r²SCAN puts the magnetic metals Cr, Fe and Co too low in energy beside many of their compounds, so one that has been made can seem unstable, most of all where that element is among its competing phases.", "r²SCAN can give a metal moments that are too large, or that the real one lacks, and can choose the wrong order."], "structure": {"cell": {"a": 2.997, "c": 5.911}, "sites": [["Co", "1a", 0, 0, 0], ["Pt", "1b", 0, 0, 0.5], ["Ga", "2h", 0.5, 0.5, 0.2255]], "relaxed_in": "r²SCAN", "starting_structure": "a calculated one from the Alexandria database"}, "values": {"filled_shells": {"Co 3d": {"electrons_per_atom": 8.0, "centre_eV": -2.07, "lower_mark_eV": -4.1, "upper_mark_eV": -0.9}, "Pt 5d": {"electrons_per_atom": 9.0, "centre_eV": -4.11, "lower_mark_eV": -6.5, "upper_mark_eV": -1.8}, "Ga 4s": {"electrons_per_atom": 1.0, "centre_eV": -8.13, "lower_mark_eV": -11.0, "upper_mark_eV": -3.6}, "Ga 4p": {"electrons_per_atom": 2.3, "centre_eV": -4.98, "lower_mark_eV": -9.5, "upper_mark_eV": -1.3}}, "states_at_the_fermi_level_per_eV_per_atom": 0.33, "mean_states_per_eV_per_atom_in_ranges_from_the_fermi_level": {"−1.5 to 0 eV": 0.63, "−0.3 to 0 eV": 0.37, "0 to 0.3 eV": 0.31, "0 to 1.5 eV": 0.38}, "shares_at_the_fermi_level_percent": {"Co 3d": 30, "Ga 4p": 24, "Pt 5d": 24, "Ga 4s": 12, "the rest": 10}, "states_at_the_fermi_level_per_eV_per_atom_of_its_element": {"Co 3d": 0.4, "Pt 5d": 0.32, "Ga 4s": 0.081, "Ga 4p": 0.16}}, "ground_state": {"method": "r²SCAN", "program": "our DFT code", "energy_above_hull_meV_per_atom": 119, "magnetic_order": "ferromagnetic"}, "notes_on_the_results": {"notes": ["Within 1.5 eV of the Fermi level the density of states, per eV and atom and averaged over about 0.1 eV, is highest (1.02) at the lower end of that range. Within 1.5 eV of the Fermi level it is lowest (0.22) at +0.60 eV."]}, "run_times": {"this_property": ["Our DFT code, r²SCAN single point with density of states (4 atoms, 864 k-points, 5,324-point k-mesh for the density of states, spin-polarised): 48 s on 4 vCPUs (AMD EPYC).", "Our DFT code, r²SCAN single point with density of states (4 atoms, 2,916 k-points, 5,324-point k-mesh for the density of states, spin-polarised): 27 s on 16 vCPUs (Intel Xeon).", "Together these used 10 vCPU-minutes."]}}